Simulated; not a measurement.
{"formula": "Ca2Si", "space_group": "Pnma", "property": "point defect", "of": {"defect": "B on Si's site"}, "method": {"name": "r²SCAN supercell at one k-point, searched from several starting structures in PBEsol, corrected for its size, and set against HSE06's band edges", "program": "VASP 6.6.1, with our DFT code for the band edges and the permittivity, and pydefect 0.10.1 for the correction", "known_error": "Twenty-four acceptors' levels were 0.26 eV from measured ones on average, and mostly too deep; formation energies were 0.5 eV off for Schottky and Frenkel pairs, nearly all in halides, and a like calculation of neutral oxygen vacancies was 0.8 eV off."}, "caution": "Some of these results are doubtful; see the notes after them.", "structure": {"cell": {"a": 7.619, "b": 4.815, "c": 9.007}, "sites": [["Ca", "4c", 0.0194, 0.25, 0.1776], ["Ca", "4c", 0.1537, 0.25, 0.5751], ["Si", "4c", 0.2534, 0.25, 0.8958]], "relaxed_in": "r²SCAN", "starting_structure": "a calculated one from the Materials Project"}, "values": {"host_band_gap_eV": 0.71, "stable_charges": [0, -1], "transition_levels": [{"charges": "0/-1", "above_valence_band_eV": 0.41, "below_conduction_band_eV": 0.3}], "formation_energy_with_fermi_level_at_valence_band_top_eV": {"+1": 2.06, "0": 1.76, "-1": 2.17}, "formation_energy_with_fermi_level_in_mid_gap_eV": 1.76, "growth_for_these_energies": {"favours_the_defect": "most", "chemical_potentials_from_elements_at_0_K_eV": {"B": -0.58, "Si": -1.63}, "in_equilibrium_with": ["elemental Ca", "solid CaB₄ from the Materials Project"]}, "unpaired_electrons": {"0": 1, "-1": 0}, "capture_of_a_carrier": {"charge_before": -1, "captures": "hole", "zero_phonon_line_eV": 0.41, "relaxation_energy_eV": 0.17, "mean_phonon_energy_meV": 24, "huang_rhys_factor": 7.0, "classical_barrier_to_nonradiative_capture_eV": 0.09, "emission_peak_if_radiative_eV": 0.25, "emission_width_at_300_K_eV": 0.22}}, "ground_state": {"method": "r²SCAN", "program": "our DFT code", "energy_above_hull_meV_per_atom": 0, "magnetic_order": "none"}, "notes_on_the_results": {"notes": ["Charges from +1 to −1 were calculated, in a supercell of 48 atoms whose images lie 11.8 Å apart. There, at one mean-value k-point, away from Γ, VASP relaxed seven defect structures with PBEsol, and then, with r²SCAN, the best at each charge that the defect held. A relaxation stops, often at its first step in the second functional, once it is predicted to gain under 4 meV more in the first or 8 meV in the second, and that gain is counted. One that runs out of steps may have up to 50 meV left. The size correction (after Kumagai and Oba) uses a static permittivity of 23 to 27 by axis, from our DFT code's perturbation theory with r²SCAN. That functional gives this crystal a direct gap of only 0.54 eV, so the permittivity is a rough one, from a coarse k-mesh that avoids the points of high symmetry.", "Aligned by the mean electrostatic potential, HSE06's valence-band top lies 0.10 eV below r²SCAN's, and its conduction-band bottom 0.07 eV above r²SCAN's, whose gap is 0.54 eV with the supercell's settings. Unless it is said below, a deep level stays put while those edges move, so its depth changes by that edge's shift.", "No positive state was found to be stable in the gap (though the crossing (+1/0) lies only 0.30 eV inside the valence band).", "At a charge of −1, it has 7 Ca at 2.76 to 3.20 Å, where Si had 9 Ca at 2.98 to 3.56 Å (of which 2 Ca are now 3.76 to 3.79 Å away). At a charge of 0, with one unpaired electron and 54% of the atoms' spin on one B, it has 7 Ca at 2.79 to 3.23 Å, where Si had 9 Ca at 2.98 to 3.56 Å (of which 2 Ca are now 3.80 Å away).", "At a charge of −1 the defect can capture a hole from the valence-band top, which frees 0.41 eV. The atoms then move, by 1.7 amu^½ Å in mass-weighted distance, and give 0.17 eV to phonons, so the emission peaks at 0.25 eV. Of that relaxation, 0.07 eV is the correction for the cell's size, mostly for the ions' polarisation beyond it. The motion and its forces are only those within the cell. By the forces that set off that motion, the phonons' mean energy is 24 meV, and so the Huang–Rhys factor is 7.0. That makes the band 0.15 eV wide at half its height in the cold, and 0.22 eV at 300 K. The two states' parabolas cross 0.09 eV up, which is the classical barrier to capture without light. Any error in HSE06's gap passes into these energies. Stiff modes rule the phonons' mean energy, so the Huang–Rhys factor is a lower bound. In our tests in GaN, this method's emission peaks were 0.15 to 0.9 eV too low.", "At a charge of +1, where it isn't stable, the last carriers may be the band's own, which only so small a cell holds near the defect. Only the nearest neighbours are listed, so longer bonds may be left out.", "The remaining notes are on the crystal's structure and ground state.", "At its size, the gap in r²SCAN is typically 20 to 40% too narrow, by our tests, and can be under half the real one."]}, "run_times": {"this_property": ["Our DFT code, r²SCAN single point (12 atoms, 45 k-points): 7 s on 4 vCPUs (AMD EPYC).", "Our DFT code, HSE06 single point with band energies (12 atoms, 54 k-points, bands at 2 k-points): 88 s on 16 vCPUs (AMD EPYC).", "Our DFT code, r²SCAN single point with band energies (12 atoms, 72 k-points, bands at 4 k-points): 14 s on 4 vCPUs (AMD EPYC).", "Our DFT code, r²SCAN DFPT permittivity and Born charges with their ground state (12 atoms, 45 k-points): 2.3 min on 16 vCPUs (AMD EPYC).", "Our DFT code, r²SCAN DFPT Γ-point phonons with their ground state (12 atoms, 45 k-points): 6.8 min on 16 vCPUs (AMD EPYC).", "pydefect, finite-size charge corrections, 8 runs: 2 to 3 s each on 4 vCPUs (AMD EPYC), summing to 18 s.", "Its runs, timed or not, include those on the perfect crystal, and any on an element, but not those behind its hull of competing phases."]}}